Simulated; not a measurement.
{"property": "capture of carriers at a defect's level", "host": "monoclinic HfO₂", "formula": "HfO2", "space_group": "P2_1/c", "defect": "Ca on a site of Hf next to Nb on a site of Hf", "symbol": "Ca_Hf–Nb_Hf", "level": "(-1/-2)", "series": ["Capture at the levels of Ca_Hf–Nb_Hf in monoclinic HfO₂", "Capture at the (-1/-2) level of Ca_Hf in monoclinic HfO₂, alone and with a neighbouring defect", "Capture at the (-1/-2) level of Nb_Hf in monoclinic HfO₂, alone and with a neighbouring defect"], "method": "Every value is calculated by DFT, and not measured, in our plane-wave PAW DFT code. Each is under its method's name: the screened hybrid HSE06; DD-r²SCAN, which is r²SCAN with a share of 1/ε∞ = 0.22 of unscreened exact exchange; the middle-range hybrid HISS; or plain r²SCAN, whose gap is too narrow. The cell has 144 sites, on r²SCAN's lattice, with one mean-value k-point and smooth cutoffs centred on 510 eV (HSE06 and HISS) and 540 eV (DD-r²SCAN and r²SCAN). Each charge's start came from a search of many sites, shapes and spins in r²SCAN and HSE06, on an earlier build. HSE06 relaxed those starts. To find two states that a downhill path joins, one charge's structure is then given the other charge and relaxed. Each method relaxed both states at those spins, and followed each along the line through the minima, with closed shells kept unpolarised. Lower electronic states were searched for at both minima's structures, and not at the other points. The points take a looser SCF tolerance than the default, which moved a test's energy by under 0.2 meV. Where the carrier leaves its orbital on the defect, the difference of the two curves is extended as a straight line. Levels have Kumagai and Oba's correction (Phys. Rev. B 89, 195205), and count from that method's own band edges. The ions beyond the cell are added, as a second vibration that a point charge displaces, to the relaxation energies, Huang–Rhys factors, light, barriers and cross-sections. Cross-sections follow Alkauskas, Yan and Van de Walle (Phys. Rev. B 90, 075202), on each method's anharmonic curves. All take HSE06's electron–phonon coupling with the bands within 26 meV of the edge, uncorrected for the cell's charge, and a point charge's Sommerfeld factor at HSE06's harmonic mean mass. That analysis is by our own code. There is no spin–orbit coupling, dispersion term, vibrational entropy or narrowing of the gap by vibrations.", "lab_check": {"result": "This kind missed most of the marks that were set before it was compared with measurements. Only its levels passed. The figures are HSE06's, mostly for Si, Ge and GaN, and no gate oxide or silicon nitride was checked.", "levels": "Passed in HSE06 and DD-r²SCAN, and missed in the other two. 55 of 57 were found, and missed by 0.13 eV on average (10% of the gap), and by up to 0.67. DD-r²SCAN's missed by 0.13, HISS's by 0.18 and r²SCAN's by 0.28. Differences within a host missed by 0.14 eV, which is 90% of their mean size, though those over 0.2 eV had the right sign in 93% of pairs. The only three in oxides (Ga₂O₃ and ZnO) were all about 0.4 eV too shallow (34 to 71% of their depth). HSE06's gaps of GaN and AlN are 8% too narrow, and the other hybrids' 5 to 16% too wide. Oxides' gaps may be further off.", "relaxation_energies": "Missed. 20 were too large by 0.17 eV on average (53% of the measured mean), as an offset and not a factor, and the other hybrids' were larger still. In GaN about 0.07 eV of that comes from how the measured ones are defined. Changes within a host were good to 28%, and those over 0.1 eV had the right sign in 96% of pairs. Ten phonon energies were 37% too low, largely as they leave out the ions beyond the cell.", "light": "Missed. All 16 energies were too low, by 0.45 eV on average (17%; DD-r²SCAN's missed by 12% and HISS's by 11%) and by up to 1.3 in ZnO, though changes over 0.2 eV within a host all had the right sign. Ten widths in GaN were within 11% on average, but their order was unreliable.", "cross_sections": "Missed badly. 30 of 44 got a value. The 16 that release under three times their relaxation energy were off by a median factor of 10, and by up to 10⁵. The other 14 were off by a median factor of about 6,000, and by up to 10¹⁰ or more, nearly all too low, as were all 7 at attractive centres.", "barriers": "Missed. The cross-sections' own had a value for only 11, which missed by 0.02 eV on average, or as much as their size. Of the 16 classical barriers on the curves, 8 were under 0.1 eV, and the rest were 0.12 to 2.3 eV. So a high barrier or a small cross-section here doesn't show that the real capture is slow."}, "known_error": "A random sample, of 69 levels of 25 defects, was repeated in HSE06 in a cell about twice as large, at one k-point. In gaps over 2 eV the levels moved by 0.3% of the gap on average, the relaxation energies by 1.5% of their mean and the barriers by 5% of theirs. In narrower gaps those were 1.3%, 7% and 27%, the last mostly in a few cases. Cross-sections typically moved under twofold, but at worst by over 10⁵ (in Ge). By the later, fuller set of those repeats, about one in nine distances between the minima, and one in seven Huang–Rhys factors, moved by 10% or more. Searching 26 crossings in all coordinates changed their barriers by about 20% of their mean, and lowered 5 by over 0.1 eV. In a small cell, VASP's HSE06 repeated 172 sums of the two relaxation energies to 0.3% of their mean in the wider gaps, and to 0.5% in the narrower. In one more it ended in another electronic state, and was 55% higher. A barrier that rests on an extended curve is rough. Searching 61 defects again, with three times the random moves, found a lower state at 7 of their 183 stable charges (4%).", "definitions": "Q is the mass-weighted distance along the straight line from the higher charge's minimum (x = 0) to the lower's (x = 1). A charge's relaxation energy is its energy at the other's structure above its own minimum. Its phonon energy is from the cell's curvature along Q about that minimum, and its Huang–Rhys factor counts the phonons in its relaxation. A barrier on the curves is the least classical energy at which the two states meet, with the carrier at its band's edge. Tunnelling or a crossing off the line can make a real activation energy far lower, and a repulsive centre's field adds to it. Marcus's is (released − λ)²/4λ, for the mean relaxation energy λ, where the two are within twofold. A capture is inverted if it releases more than the final charge's relaxation energy. Light's energies are vertical ones, between the level and that band's edge. They're given where they lie in the gap and both charges keep the carrier on the defect, and don't show that it glows. A width is at half height, for a Gaussian. It takes one vibration along the line for all those in the cell, and so is narrower than they would give wherever soft and stiff ones both take part. A cross-section is for direct capture by many phonons alone, into one final structure, and is the coefficient over √(3kT/m), with the density-of-states mass. It leaves out capture through excited or hydrogen-like states, other vibrations, Auger capture and light, so a real one can be far larger. The carrier is taken to be in its band, though many oxides trap holes by themselves. A host's atom between the sites, with an empty site beside it, has sometimes just swung aside by about 1 Å, with its bonds whole. A small v is a vacancy.", "notes_with_values_in_HSE06_unless_they_name_another_method": ["In this host HSE06 traps a hole with no defect, about 0.11 eV from its band's edge. So a defect binds one only by as much as its level is deeper than that."], "band_gap_eV": {"HSE06": 5.72, "DD-r²SCAN": 6.58, "HISS": 6.58, "r²SCAN": 4.59}, "level_above_valence_band_eV": {"HSE06": 4.29, "DD-r²SCAN": 4.65, "HISS": 4.7, "r²SCAN": 3.63}, "distance_between_the_minima_u½Å": {"HSE06": 1.53, "DD-r²SCAN": 1.52, "HISS": 1.48, "r²SCAN": 1.48}, "longest_move_of_an_atom_Å": {"HSE06": 0.1, "DD-r²SCAN": 0.1, "HISS": 0.11, "r²SCAN": 0.1}, "part_of_each_relaxation_energy_from_ions_beyond_the_cell_eV": 0.28, "states": [{"charge": -1, "net_spin_μB": 0, "structure_in_HSE06": "One Nb lies on a 7-fold site of Hf, with 7 O at 1.86 to 2.28 Å. One Ca lies on a 7-fold site of Hf, with 7 O at 2.19 to 2.39 Å. Those two atoms are 3.27 Å apart.", "relaxation_energy_eV": {"HSE06": 0.95, "DD-r²SCAN": 0.99, "HISS": 1.04, "r²SCAN": 0.87}, "phonon_energy_meV": {"HSE06": 50, "DD-r²SCAN": 52, "HISS": 55, "r²SCAN": 48}, "Huang_Rhys_factor": {"HSE06": 17.0, "DD-r²SCAN": 17.0, "HISS": 17.0, "r²SCAN": 16.0}}, {"charge": -2, "net_spin_μB": 1, "structure_in_HSE06": "One Nb lies on a 7-fold site of Hf, with 7 O at 1.95 to 2.27 Å. One Ca lies on a 7-fold site of Hf, with 7 O at 2.20 to 2.41 Å. Those two atoms are 3.27 Å apart.", "relaxation_energy_eV": {"HSE06": 0.95, "DD-r²SCAN": 0.99, "HISS": 1.04, "r²SCAN": 0.85}, "phonon_energy_meV": {"HSE06": 49, "DD-r²SCAN": 51, "HISS": 54, "r²SCAN": 47}, "Huang_Rhys_factor": {"HSE06": 17.0, "DD-r²SCAN": 17.0, "HISS": 18.0, "r²SCAN": 15.0}}], "electron_capture": {"reaction": "Ca_Hf–Nb_Hf(-1) + e⁻ → Ca_Hf–Nb_Hf(-2)", "centre": "repulsive", "energy_released_eV": {"HSE06": 1.43, "DD-r²SCAN": 1.93, "HISS": 1.88, "r²SCAN": 0.96}, "barrier_rests_on_an_extended_curve_in": "DD-r²SCAN and r²SCAN", "barrier_on_the_curves_eV": {"HSE06": 0.07, "r²SCAN": 0.0}, "Marcus's_barrier_eV": {"HSE06": 0.06, "DD-r²SCAN": 0.22, "HISS": 0.17, "r²SCAN": 0.0}, "emitted_light_eV": {"HSE06": 0.48, "DD-r²SCAN": 0.94, "HISS": 0.83, "r²SCAN": 0.11}, "its_width_at_0_K_eV": {"DD-r²SCAN": 0.57, "HISS": 0.59}, "absorbed_light_that_frees_the_carrier_eV": {"HSE06": 2.38, "DD-r²SCAN": 2.92, "HISS": 2.92, "r²SCAN": 1.82}, "doubts_on_the_cross_section": "With the coupling at Ca_Hf–Nb_Hf(-1) instead, HSE06 gives 4.9e-18 cm².", "direct_multiphonon_cross_section_at_300_K_cm²": {"HSE06": 5.1e-17, "DD-r²SCAN": 1.4e-18, "HISS": 4.7e-18, "r²SCAN": 1.9e-16}, "its_range_among_the_hybrids_in_decades": 1.6, "in_HSE06": {"coupling_eV_per_u½Å": 0.059, "coupling_taken_at": "Ca_Hf–Nb_Hf(-2)", "Sommerfeld_factor_at_300_K": 0.009, "coefficient_at_300_K_cm³_per_s": 4.8e-10, "cross_section_cm²": {"150 K": 1.1e-17, "450 K": 1.2e-16}, "its_activation_energy_near_300_K_eV": 0.06}}, "hole_capture": {"reaction": "Ca_Hf–Nb_Hf(-2) + h⁺ → Ca_Hf–Nb_Hf(-1)", "centre": "attractive", "energy_released_eV": {"HSE06": 4.29, "DD-r²SCAN": 4.65, "HISS": 4.7, "r²SCAN": 3.63}, "barrier_on_the_curves_eV": {"HSE06": "over 2.5", "DD-r²SCAN": "over 2.5", "HISS": "over 2.5", "r²SCAN": "over 2.5"}, "Marcus's_barrier_eV": {"HSE06": "over 2.5", "DD-r²SCAN": "over 2.5", "HISS": "over 2.5", "r²SCAN": 2.24}, "emitted_light_eV": {"HSE06": 3.34, "DD-r²SCAN": 3.66, "HISS": 3.66, "r²SCAN": 2.76}, "its_width_at_0_K_eV": {"HSE06": 0.55, "DD-r²SCAN": 0.57, "HISS": 0.59, "r²SCAN": 0.53}, "absorbed_light_that_frees_the_carrier_eV": {"HSE06": 5.24, "DD-r²SCAN": 5.64, "HISS": 5.74, "r²SCAN": 4.47}, "doubts_on_the_cross_section": "In HSE06 the capture releases over three times its relaxation energy, where one vibration gives far too little, and other routes usually take over. An attractive centre often captures much faster through its hydrogen-like states.", "direct_multiphonon_cross_section_at_300_K_cm²": {"HSE06": "under 1e-24", "DD-r²SCAN": "under 1e-24", "HISS": "under 1e-24", "r²SCAN": "under 1e-24"}, "in_HSE06": {"coupling_eV_per_u½Å": 0.017, "coupling_taken_at": "Ca_Hf–Nb_Hf(-1)", "Sommerfeld_factor_at_300_K": 30.0}}, "agreement_between_methods": {"the_level_lies": {"in the gap's upper half": "HSE06, DD-r²SCAN, HISS and r²SCAN"}, "the_lower_barrier_on_the_curves_is": {"the electron's": "HSE06, DD-r²SCAN, HISS and r²SCAN"}, "the_electron's_capture_is": {"inverted": "HSE06, DD-r²SCAN, HISS and r²SCAN"}, "the_hole's_capture_is": {"inverted": "HSE06, DD-r²SCAN, HISS and r²SCAN"}, "range_of_λ_among_the_hybrids_as_percent_of_its_mean": 9}, "atoms_in_HSE06": {"orbital_that_takes_the_carrier": "By Löwdin's projections at x = 0.5 and one k-point, which can make like atoms differ, it has 72% on Nb1 (mostly d) and 6% on O1 (mostly p), and 1% on the half of the atoms that is furthest from the defect.", "bonds_and_near_distances_that_change_most_Å_from_-1_to_-2": ["Hf1–O1 2.110 → 1.979", "O1–Nb1 1.857 → 1.987", "O3–Nb1 1.939 → 2.028", "O13–Hf1 2.203 → 2.282", "Hf3–O4 2.289 → 2.225", "Hf2–O3 2.123 → 2.061"], "columns": "atom | place at x = 0, in Å from the defect's middle | move to x = 1, in Å | moments at x = 0 and 1, in μB | Bader charges likewise", "nearest_atoms": ["Nb1 | 1.20 -0.20 1.10 | 0.05 0.00 -0.03 | 0.00 0.76 | 2.92 2.55", "Ca1 | -1.20 0.20 -1.10 | 0.01 0.01 0.03 | 0.00 0.01 | 1.59 1.59", "O1 | -0.30 0.89 1.00 | -0.09 0.03 -0.01 | 0.00 0.04 | -1.23 -1.31", "O2 | 0.71 -0.83 -0.66 | 0.04 0.03 -0.06 | 0.00 0.01 | -1.27 -1.30", "O3 | 0.10 -1.65 1.79 | -0.02 -0.03 0.04 | 0.00 0.03 | -1.29 -1.33", "O4 | 1.93 1.26 2.47 | -0.01 0.05 0.05 | 0.00 0.02 | -1.38 -1.39", "O5 | -0.01 1.90 -1.82 | 0.00 0.00 -0.01 | 0.00 0.00 | -1.35 -1.35", "O6 | 2.35 -1.19 2.70 | 0.03 -0.01 0.01 | 0.00 0.01 | -1.38 -1.39", "O7 | 2.91 -1.27 0.18 | 0.06 -0.04 -0.06 | 0.00 0.02 | -1.39 -1.39", "O8 | -1.93 -1.31 -2.59 | 0.00 0.00 0.01 | 0.00 0.00 | -1.40 -1.40", "O9 | 2.35 1.36 -0.09 | 0.02 0.03 -0.01 | 0.00 0.01 | -1.40 -1.40", "O10 | -2.81 1.45 0.02 | -0.06 0.00 -0.02 | 0.00 0.00 | -1.41 -1.41", "O11 | -2.37 -1.39 0.17 | -0.01 -0.01 0.00 | 0.00 0.00 | -1.39 -1.40", "O12 | -2.41 1.37 -2.80 | 0.00 0.00 0.00 | 0.00 0.00 | -1.41 -1.41", "Hf1 | -1.65 2.42 1.55 | 0.03 -0.04 -0.02 | 0.00 0.02 | 2.77 2.74", "Hf2 | -1.67 -2.79 1.52 | 0.03 0.02 0.01 | 0.00 0.01 | 2.76 2.76", "Hf3 | 0.83 2.84 3.70 | 0.00 0.00 0.00 | 0.00 0.00 | 2.76 2.76", "O13 | -2.70 3.95 2.73 | -0.02 0.02 0.01 | 0.00 0.00 | -1.41 -1.41"]}, "curves_in_HSE06": {"columns": "x | Q in u½Å | the cell's energy in eV above its own minimum, of Ca_Hf–Nb_Hf(-1) | of Ca_Hf–Nb_Hf(-2). Brackets mark a point that the curve leaves out, as one charge's electrons are changing their state there or before it, and a dash one that wasn't obtained.", "points": ["-1.79 | -2.74 | 2.620 | –", "-1.35 | -2.05 | 1.417 | –", "-0.90 | -1.38 | 0.614 | (2.287)", "-0.45 | -0.69 | 0.148 | 1.384", "0.00 | 0.00 | 0.000 | 0.666", "0.25 | 0.38 | 0.043 | 0.376", "0.50 | 0.76 | 0.172 | 0.168", "0.75 | 1.14 | 0.381 | 0.042", "1.00 | 1.53 | 0.670 | 0.000", "1.46 | 2.23 | 1.401 | 0.141", "1.94 | 2.96 | 2.458 | 0.604", "2.43 | 3.71 | 3.824 | 1.408", "2.93 | 4.47 | 5.563 | 2.613"]}, "host_crystal": {"primitive_cell_Å": ["5.1136 0.0000 -0.0068", "0.0000 5.1816 0.0000", "-0.8647 0.0000 5.2237"], "supercell_matrix": [[-1, 2, -1], [1, 2, 1], [2, -1, -1]], "nearest_image_Å": 12.4, "means_over_directions_in_r²SCAN": {"optical_permittivity": 4.55, "static_permittivity": 17.6, "mean_longitudinal_optical_phonon_meV": 83}, "masses_of_one_band_and_valley_in_HSE06": {"electron": {"density_of_states": 1.6, "harmonic_mean": 1.3}, "hole": {"density_of_states": 3.1, "harmonic_mean": 2.7}}}, "run_times": ["HSE06 relaxation and search for lower electronic states in our DFT code, 3 runs (144 atoms): 31 to 50 s each on one H100.", "HSE06 in our DFT code: both charges' relaxations, the points of both curves, and the searches for lower electronic states (144 atoms): 281 s on one H100.", "HSE06 relaxation of the perfect supercell, and band edges in the primitive cell, in our DFT code (144 atoms): 19 s on one H200.", "HSE06 electron–phonon couplings with the band edges in our DFT code (144 atoms): 184 s on one H100.", "DD-r²SCAN in our DFT code: both charges' relaxations, the points of both curves, and the searches for lower electronic states (144 atoms): 332 s on one H100.", "DD-r²SCAN relaxation of the perfect supercell, and band edges in the primitive cell, in our DFT code (144 atoms): 17 s on one H200.", "HISS in our DFT code: both charges' relaxations, the points of both curves, and the searches for lower electronic states (144 atoms): 395 s on one H100.", "HISS relaxation of the perfect supercell, and band edges in the primitive cell, in our DFT code (144 atoms): 49 s on one H200.", "r²SCAN in our DFT code: both charges' relaxations, the points of both curves, and the searches for lower electronic states (144 atoms): 1,357 s on 32 vCPUs (AMD EPYC 9755).", "r²SCAN relaxation of the perfect supercell, and band edges in the primitive cell, in our DFT code (144 atoms): 20 s on 32 vCPUs (AMD EPYC)."]}